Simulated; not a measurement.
{"subject": "A step of wet etching: the Si–N bond of SiF–NH at a corner of the cage Si₄(NH)₆, whose other corners bear H, attacked in water by HF, with 3 further water molecules", "context": "The cluster is a free molecule that stands for one site of silicon nitride, with no lattice to hold it. The etchant is met in dilute HF. Clusters and etchants are crossed systematically, so this needn't be a workable etch, and one step's rate isn't a film's etch rate.", "cluster_smiles": "F[Si:1]12N[SiH]3N[SiH](N[SiH](N3)[NH:2]1)N2", "etchant_smiles": "[FH:3]", "numbered_atoms": "1 is the centre, 2 leaves it, and 3 or an atom like it attacks. Protons on N, O, S and halogens are free to move, so the names are of the starting forms.", "total_charge": 0, "method": {"search": "A learned potential (OrbMol-v2), with a correction for the solvent that we fitted to DFT, searched at random for the complexes, intermediates and saddles, with protons passing directly or by way of the other molecules. It kept only paths on which the named etchant breaks the named bond, though a water may bind the centre too, and which leave the cluster's other bonds whole. So an attack by another of the molecules, on another bond or on a capping group may be faster. Most of that search ran on a quicker network that we taught to copy the potential, which then refined the lowest. All structures are closed shells, so no path by way of radicals, or of the solid's own electrons and holes, was searched.", "structures_and_vibrations": "B3LYP-D4 in PySCF, in a C-PCM continuum of water with SMD's radii (but at least 2 Å for metals), then converged the lowest candidates, followed each saddle downhill to both its ends by relaxations in short steps, and gave the vibrations, by differences of its forces. Its basis is def2-SVP on H to F, and def2-TZVP on heavier atoms without the main groups' f functions, with diffuse functions on N, chalcogens and halogens. Every structure, vibration and energy here is from DFT or beyond. ", "energies": "Final energies are single points by PySCF, in the def2-TZVPD basis with density fitting, in SMD's continuum of water at 25 °C, with SMD18's radii for Br and I and at least 2 Å for each metal. Elements past Kr have def2's scalar-relativistic core potentials, and there is no other relativity, no spin–orbit coupling and no counterpoise correction. The second continuum is C-PCM, with 1.2 times the van der Waals radii (1.32 Å for H, and at least 2.4 Å for metals) and no surface tensions. The values in a vacuum are on the same structures. There most ions with two or more negative charges don't bind their last electrons, which only the basis holds in. CCSD(T) is a composite estimate of its basis limit in a vacuum, with ωB97M-V's solvation energy added: Hartree–Fock in quadruple zeta, MP2's correlation extrapolated from triple and quadruple zeta (both by PySCF), and Psi4's DLPNO-CCSD(T) less its local MP2 in triple zeta, with its normal cut-offs, but for a tight one on pairs and looser ones on triples. The bases are jun-cc-pV(n+d)Z for H, B to F and Al to Cl, cc-pwCVnZ for the d block, and aug-cc-pwCVnZ less its highest diffuse shell for the heavier p block, with core potentials from Cu on. The d block's outer cores and the heavier p block's d shells are correlated, and other cores are frozen. On 14 small reactions of ours, the local approximation was 0.014 eV (0.6% of their mean size) from canonical CCSD(T) on average, and at most 0.04 eV (3%), and bound every complex a little too weakly.", "charges_and_bond_orders": "Charges, Wiberg's bond orders (both in intrinsic atomic orbitals) and frontier levels are ωB97M-V's in SMD. Atoms are numbered by their lines in that point's own structure, and angles are in degrees.", "free_energies": "A free energy adds to each method's energy the zero-point and thermal terms of a rigid rotor and harmonic oscillator, with Grimme's free-rotor entropy for soft modes, at 1 mol/L. Each state is the lowest arrangement that was found for it, with no symmetry number or entropy of conformers, so values are for one bond. Changes of conformer and of hydrogen bonds, the moves of protons away from an intermediate's centre or within the reactants' and products' complexes, and a metal's uptake of water are all taken to be fast.", "barriers_and_rates": "The barrier is the largest rise in free energy along the path, from the separate reactants, their complex, or any intermediate that is reached before that rise's top. B3LYP-D4, with estimated thermal terms, judges which minima off the path are so reached. But where such a minimum seemed deep enough to raise the barrier, and its way in lay within about 30 kJ/mol of that top, ωB97M-V at 25 °C settles it for all methods. Every method's barrier is along the path that is lowest by ωB97M-V, which needn't be its own lowest. Rates are Eyring's, with no tunnelling or recrossing. The continuum is that of pure water at 25 °C at every temperature, which is a rough stand-in for a hot or concentrated bath, and its own entropy is counted in the energy. Bringing molecules together costs a gas's entropy here, so a barrier from the separate reactants probably grows too fast with temperature, by roughly 15 kJ/mol in 100 K, and these rates give no reliable activation energy."}, "known_errors": "These calculations missed their check against measurements, in every method. On 31 measured rates of molecules in water, ωB97M-V's barriers are 13 kJ/mol (17%) off on average, which is over a hundredfold in rate. It orders 49 of 53 clearly different pairs of molecules' rates rightly, but its differences are about as far off as the measured ones are large. Against 19 etch rates of Si, Ge and their compounds, each taken as one site's barrier, it's 27 kJ/mol (30%) off, and orders only 16 of 21 clear pairs rightly, so it doesn't predict selectivities. Its 22 activation energies are 30 kJ/mol (51%) too low on average. No molecule tested an oxidation, fluoride's attack on Si, or any bond of Si or Ge but Si–O, and nothing tested HfO₂, ZrO₂, a low-k film or any III–V compound but AlN. For Si–N bonds, ωB97M-V's barriers are 38 kJ/mol (40%) too low on average against six etch rates of silicon nitride, and they wrongly make it faster than silica in dilute HF. In our own tests, three new searches in place of the one, with an earlier and less thorough way of following them up, moved 102 barriers by 4 kJ/mol (6%) on average, 13 of them by over 10, and by at most 26. Converging and vibrating the structures again in a triple-zeta basis on every atom moved 21 smaller cases' barriers by 1.2 kJ/mol (1.4%) on average, and by at most 4. The forces leave out the grid's response. Adding it, on a finer grid, moved 34 structures' free energies by 0.3 kJ/mol on average (0.4% of a typical barrier), and by at most 3.", "separate_reactants": {"about": "The zero of every level is the cluster alone at 1 mol/L, and the etchant together with its waters at 1 mol/L, each in the continuum.", "cluster": {"centre": "Si2", "centre's_charge": 1.85, "centre's_neighbours": [{"atoms": "Si2–N10", "group": "NH(Si), which leaves", "length_ang": 1.723, "bond_order": 0.77, "charge": -1.21, "hydrogen_bonds_accepted": 0}, {"atoms": "Si2–F1", "group": "F", "length_ang": 1.61, "bond_order": 0.65, "charge": -0.57, "hydrogen_bonds_accepted": 0, "angle_from_the_leaving_atom": 111}, {"atoms": "Si2–N3", "group": "NH(Si)", "length_ang": 1.723, "bond_order": 0.78, "charge": -1.21, "hydrogen_bonds_accepted": 0, "angle_from_the_leaving_atom": 109}, {"atoms": "Si2–N11", "group": "NH(Si)", "length_ang": 1.724, "bond_order": 0.76, "charge": -1.21, "hydrogen_bonds_accepted": 0, "angle_from_the_leaving_atom": 107}], "highest_filled_eV": -9.376, "lowest_empty_eV": 0.74}, "etchant_with_its_waters": {"molecules": "HF + 3 H₂O", "highest_filled_eV": -11.694}}, "mechanism": "associative: the centre takes a new group, and the bond breaks afterwards", "lowest_path_found": [{"point": "the reactants' complex", "molecules": "Si₄H₉N₆F + HF + 3 H₂O", "free_energy_at_25_C_kJ_per_mol": {"ωB97M-V": 19.7, "PBE0-D3(BJ)": 10.6, "r²SCAN-D4": 11.7, "LC-ωPBE-D3(BJ)": 16.0, "ωB97M-V in C-PCM": 22.0}, "energy_without_thermal_terms_by_ωB97M-V_kJ_per_mol": -40.0, "centre": "Si2", "centre's_charge": 1.85, "centre's_neighbours": [{"atoms": "Si2–N10", "group": "NH(Si), which leaves", "length_ang": 1.751, "bond_order": 0.7, "charge": -1.18, "hydrogen_bonds_accepted": 1}, {"atoms": "Si2–F1", "group": "F", "length_ang": 1.605, "bond_order": 0.66, "charge": -0.56, "hydrogen_bonds_accepted": 0, "angle_from_the_leaving_atom": 108}, {"atoms": "Si2–N3", "group": "NH(Si)", "length_ang": 1.721, "bond_order": 0.78, "charge": -1.2, "hydrogen_bonds_accepted": 0, "angle_from_the_leaving_atom": 109}, {"atoms": "Si2–N11", "group": "NH(Si)", "length_ang": 1.707, "bond_order": 0.8, "charge": -1.21, "hydrogen_bonds_accepted": 0, "angle_from_the_leaving_atom": 107}]}, {"point": "saddle 1", "what": "Between the two ends of its descents, Si2–F12 forms.", "unstable_mode_per_cm": "137i", "that_mode_mostly_changes": ["Si2–F12"], "free_energy_at_25_C_kJ_per_mol": {"ωB97M-V": 31.8, "PBE0-D3(BJ)": 36.5, "r²SCAN-D4": 30.5, "LC-ωPBE-D3(BJ)": 31.5, "ωB97M-V in C-PCM": 41.0}, "energy_without_thermal_terms_by_ωB97M-V_kJ_per_mol": -24.8, "centre": "Si2", "centre's_charge": 1.84, "centre's_neighbours": [{"atoms": "Si2–N10", "group": "NH(Si), which leaves", "length_ang": 1.73, "bond_order": 0.76, "charge": -1.21, "hydrogen_bonds_accepted": 0}, {"atoms": "Si2–F1", "group": "F", "length_ang": 1.602, "bond_order": 0.66, "charge": -0.56, "hydrogen_bonds_accepted": 0, "angle_from_the_leaving_atom": 102}, {"atoms": "Si2–N3", "group": "NH₂(Si)", "length_ang": 1.834, "bond_order": 0.57, "charge": -0.97, "hydrogen_bonds_accepted": 0, "angle_from_the_leaving_atom": 100}, {"atoms": "Si2–N11", "group": "NH(Si)", "length_ang": 1.708, "bond_order": 0.81, "charge": -1.19, "hydrogen_bonds_accepted": 0, "angle_from_the_leaving_atom": 106}, {"atoms": "Si2–F12", "group": "F", "length_ang": 2.4, "bond_order": 0.16, "charge": -0.69, "hydrogen_bonds_accepted": 2, "angle_from_the_leaving_atom": 172}]}, {"point": "intermediate 1", "what": "an adduct", "molecules": "Si₄H₁₀N₆F₂ + 3 H₂O", "free_energy_at_25_C_kJ_per_mol": {"ωB97M-V": -50.1, "PBE0-D3(BJ)": -48.5, "r²SCAN-D4": -51.3, "LC-ωPBE-D3(BJ)": -57.1, "ωB97M-V in C-PCM": -32.2}, "energy_without_thermal_terms_by_ωB97M-V_kJ_per_mol": -108.5, "note": "It's the same molecule as intermediate 2, but for its conformer and any protons away from the centre, with a like group named as the one that leaves. So no saddle need be crossed between them.", "centre": "Si2", "centre's_charge": 1.85, "centre's_neighbours": [{"atoms": "Si2–N10", "group": "NH(Si), which leaves", "length_ang": 1.748, "bond_order": 0.73, "charge": -1.18, "hydrogen_bonds_accepted": 1}, {"atoms": "Si2–F1", "group": "F", "length_ang": 1.633, "bond_order": 0.61, "charge": -0.58, "hydrogen_bonds_accepted": 0, "angle_from_the_leaving_atom": 121}, {"atoms": "Si2–N3", "group": "NH(Si)", "length_ang": 1.748, "bond_order": 0.73, "charge": -1.18, "hydrogen_bonds_accepted": 1, "angle_from_the_leaving_atom": 117}, {"atoms": "Si2–N11", "group": "NH₂(Si)", "length_ang": 2.087, "bond_order": 0.38, "charge": -0.96, "hydrogen_bonds_accepted": 0, "angle_from_the_leaving_atom": 90}, {"atoms": "Si2–F12", "group": "F", "length_ang": 1.697, "bond_order": 0.52, "charge": -0.62, "hydrogen_bonds_accepted": 1, "angle_from_the_leaving_atom": 94}], "imaginary_modes_counted_as_real_per_cm": ["40i"]}, {"point": "intermediate 2", "what": "an adduct", "molecules": "Si₄H₁₀N₆F₂ + 3 H₂O", "energy_without_thermal_terms_by_ωB97M-V_kJ_per_mol": -107.0, "note": "It's the same molecule as intermediate 1, but for its conformer and any protons away from the centre, with a like group named as the one that leaves. So no saddle need be crossed between them.", "centre": "Si2", "centre's_charge": 1.86, "centre's_neighbours": [{"atoms": "Si2–N10", "group": "NH₂(Si), which leaves", "length_ang": 2.099, "bond_order": 0.37, "charge": -0.96, "hydrogen_bonds_accepted": 0}, {"atoms": "Si2–F1", "group": "F", "length_ang": 1.638, "bond_order": 0.61, "charge": -0.59, "hydrogen_bonds_accepted": 0, "angle_from_the_leaving_atom": 82}, {"atoms": "Si2–N3", "group": "NH(Si)", "length_ang": 1.733, "bond_order": 0.76, "charge": -1.2, "hydrogen_bonds_accepted": 0, "angle_from_the_leaving_atom": 90}, {"atoms": "Si2–N11", "group": "NH(Si)", "length_ang": 1.749, "bond_order": 0.72, "charge": -1.18, "hydrogen_bonds_accepted": 1, "angle_from_the_leaving_atom": 90}, {"atoms": "Si2–F12", "group": "F", "length_ang": 1.7, "bond_order": 0.52, "charge": -0.61, "hydrogen_bonds_accepted": 1, "angle_from_the_leaving_atom": 170}]}, {"point": "saddle 2", "what": "Between the two ends of its descents, Si2–N10 breaks.", "unstable_mode_per_cm": "138i", "that_mode_mostly_changes": ["Si2–N10"], "free_energy_at_25_C_kJ_per_mol": {"ωB97M-V": -49.7, "PBE0-D3(BJ)": -45.3, "r²SCAN-D4": -49.7, "LC-ωPBE-D3(BJ)": -51.7, "ωB97M-V in C-PCM": -34.7}, "energy_without_thermal_terms_by_ωB97M-V_kJ_per_mol": -101.4, "note": "By ωB97M-V, with the thermal terms, it lies under a neighbouring minimum, and so is no barrier from that side.", "centre": "Si2", "centre's_charge": 1.9, "centre's_neighbours": [{"atoms": "Si2–N10", "group": "NH₂(Si), which leaves", "length_ang": 2.479, "bond_order": 0.19, "charge": -0.99, "hydrogen_bonds_accepted": 0}, {"atoms": "Si2–F1", "group": "F", "length_ang": 1.616, "bond_order": 0.63, "charge": -0.57, "hydrogen_bonds_accepted": 0, "angle_from_the_leaving_atom": 76}, {"atoms": "Si2–N3", "group": "NH(Si)", "length_ang": 1.727, "bond_order": 0.76, "charge": -1.19, "hydrogen_bonds_accepted": 1, "angle_from_the_leaving_atom": 84}, {"atoms": "Si2–N11", "group": "NH(Si)", "length_ang": 1.726, "bond_order": 0.76, "charge": -1.19, "hydrogen_bonds_accepted": 1, "angle_from_the_leaving_atom": 85}, {"atoms": "Si2–F12", "group": "F", "length_ang": 1.648, "bond_order": 0.58, "charge": -0.61, "hydrogen_bonds_accepted": 0, "angle_from_the_leaving_atom": 170}]}, {"point": "the products' complex", "molecules": "Si₄H₁₂N₆OF₂ + 2 H₂O", "free_energy_at_25_C_kJ_per_mol": {"ωB97M-V": -119.7, "PBE0-D3(BJ)": -113.7, "r²SCAN-D4": -126.3, "LC-ωPBE-D3(BJ)": -118.7, "ωB97M-V in C-PCM": -112.9}, "energy_without_thermal_terms_by_ωB97M-V_kJ_per_mol": -183.8, "centre": "Si2", "centre's_charge": 1.9, "centre's_neighbours": [{"atoms": "Si2–N10", "group": "NH₂(Si), which leaves", "length_ang": 4.52, "bond_order": 0, "charge": -1.01, "hydrogen_bonds_accepted": 1}, {"atoms": "Si2–F1", "group": "F", "length_ang": 1.648, "bond_order": 0.58, "charge": -0.6, "hydrogen_bonds_accepted": 0}, {"atoms": "Si2–N3", "group": "NH₂(Si)", "length_ang": 2.007, "bond_order": 0.42, "charge": -0.96, "hydrogen_bonds_accepted": 0}, {"atoms": "Si2–N11", "group": "NH(Si)", "length_ang": 1.724, "bond_order": 0.78, "charge": -1.2, "hydrogen_bonds_accepted": 0}, {"atoms": "Si2–F12", "group": "F", "length_ang": 1.704, "bond_order": 0.52, "charge": -0.65, "hydrogen_bonds_accepted": 0}, {"atoms": "Si2–O15", "group": "OH", "length_ang": 1.674, "bond_order": 0.69, "charge": -0.88, "hydrogen_bonds_accepted": 1}]}], "barrier": {"at_25_C_kJ_per_mol": {"ωB97M-V": 31.8, "PBE0-D3(BJ)": 36.5, "r²SCAN-D4": 30.5, "LC-ωPBE-D3(BJ)": 31.5, "ωB97M-V in C-PCM": 41.0}, "range_over_the_methods_kJ_per_mol": 10.5, "that_range_as_percent_of_ωB97M-V's_barrier": 33, "by_ωB97M-V_it_runs": "from the separate reactants to saddle 1", "its_parts_by_ωB97M-V_kJ_per_mol": {"energy_in_a_vacuum": -14.8, "the_continuum": -10.0, "zero_point_energy": 9.1, "thermal_enthalpy": 3.7, "minus_T_times_entropy": 43.8}, "the_same_rise_by_the_structures'_B3LYP-D4_kJ_per_mol": 26.9}, "rates": [{"celsius": 25, "barrier_by_ωB97M-V_kJ_per_mol": 31.8, "log10_of_the_rate_per_second_with_1_mol_per_L_of_etchant": {"ωB97M-V": 7.2, "PBE0-D3(BJ)": 6.4, "r²SCAN-D4": 7.5, "LC-ωPBE-D3(BJ)": 7.3, "ωB97M-V in C-PCM": 5.6}, "log10_of_the_dilute_rate_constant_from_the_separate_reactants_by_ωB97M-V_L_per_mol_s": 7.2}, {"celsius": 80, "barrier_by_ωB97M-V_kJ_per_mol": 40.9, "log10_of_the_rate_per_second_with_1_mol_per_L_of_etchant": {"ωB97M-V": 6.8, "PBE0-D3(BJ)": 6.1, "r²SCAN-D4": 7.0, "LC-ωPBE-D3(BJ)": 6.9, "ωB97M-V in C-PCM": 5.5}}], "another_path": {"mechanism": "associative: the centre takes a new group, and the bond breaks afterwards", "points": ["the reactants' complex", {"point": "saddle 3", "what": "Between the two ends of its descents, Si2–O15 forms and H30 moves from O15 to F12.", "unstable_mode_per_cm": "80i", "that_mode_mostly_changes": ["Si2–O15"], "free_energy_at_25_C_kJ_per_mol": {"ωB97M-V": 44.5, "PBE0-D3(BJ)": 44.5, "r²SCAN-D4": 40.1, "LC-ωPBE-D3(BJ)": 41.2, "ωB97M-V in C-PCM": 53.6}, "energy_without_thermal_terms_by_ωB97M-V_kJ_per_mol": -24.2, "centre": "Si2", "centre's_charge": 1.85, "centre's_neighbours": [{"atoms": "Si2–N10", "group": "NH₂(Si), which leaves", "length_ang": 1.866, "bond_order": 0.55, "charge": -0.95, "hydrogen_bonds_accepted": 0}, {"atoms": "Si2–F1", "group": "F", "length_ang": 1.597, "bond_order": 0.67, "charge": -0.55, "hydrogen_bonds_accepted": 0, "angle_from_the_leaving_atom": 100}, {"atoms": "Si2–N3", "group": "NH(Si)", "length_ang": 1.696, "bond_order": 0.82, "charge": -1.22, "hydrogen_bonds_accepted": 0, "angle_from_the_leaving_atom": 101}, {"atoms": "Si2–N11", "group": "NH(Si)", "length_ang": 1.708, "bond_order": 0.8, "charge": -1.2, "hydrogen_bonds_accepted": 0, "angle_from_the_leaving_atom": 100}, {"atoms": "Si2–O15", "group": "OH₂", "length_ang": 2.646, "bond_order": 0.12, "charge": -0.77, "hydrogen_bonds_accepted": 1, "angle_from_the_leaving_atom": 178}]}, {"point": "intermediate 3", "what": "an adduct", "molecules": "Si₄H₁₁N₆OF + HF + 2 H₂O", "free_energy_at_25_C_kJ_per_mol": {"ωB97M-V": -26.2, "PBE0-D3(BJ)": -28.3, "r²SCAN-D4": -30.1, "LC-ωPBE-D3(BJ)": -36.7, "ωB97M-V in C-PCM": -15.1}, "energy_without_thermal_terms_by_ωB97M-V_kJ_per_mol": -86.3, "centre": "Si2", "centre's_charge": 1.8, "centre's_neighbours": [{"atoms": "Si2–N10", "group": "NH₂(Si), which leaves", "length_ang": 2.067, "bond_order": 0.38, "charge": -0.96, "hydrogen_bonds_accepted": 0}, {"atoms": "Si2–F1", "group": "F", "length_ang": 1.719, "bond_order": 0.5, "charge": -0.63, "hydrogen_bonds_accepted": 1, "angle_from_the_leaving_atom": 176}, {"atoms": "Si2–N3", "group": "NH(Si)", "length_ang": 1.755, "bond_order": 0.72, "charge": -1.18, "hydrogen_bonds_accepted": 1, "angle_from_the_leaving_atom": 90}, {"atoms": "Si2–N11", "group": "NH(Si)", "length_ang": 1.783, "bond_order": 0.67, "charge": -1.14, "hydrogen_bonds_accepted": 1, "angle_from_the_leaving_atom": 89}, {"atoms": "Si2–O15", "group": "OH", "length_ang": 1.661, "bond_order": 0.76, "charge": -0.9, "hydrogen_bonds_accepted": 0, "angle_from_the_leaving_atom": 83}], "imaginary_modes_counted_as_real_per_cm": ["20i"]}, {"point": "saddle 4", "what": "Between the two ends of its descents, H28 moves from O15 to N11 and H31 moves from F12 to O15.", "unstable_mode_per_cm": "756i", "that_mode_mostly_changes": ["N11–H28", "O15–H28"], "free_energy_at_25_C_kJ_per_mol": {"ωB97M-V": -7.4, "PBE0-D3(BJ)": -15.5, "r²SCAN-D4": -23.9, "LC-ωPBE-D3(BJ)": -18.6, "ωB97M-V in C-PCM": 2.5}, "energy_without_thermal_terms_by_ωB97M-V_kJ_per_mol": -67.7, "centre": "Si2", "centre's_charge": 1.81, "centre's_neighbours": [{"atoms": "Si2–N10", "group": "NH₂(Si), which leaves", "length_ang": 2.055, "bond_order": 0.39, "charge": -0.96, "hydrogen_bonds_accepted": 0}, {"atoms": "Si2–F1", "group": "F", "length_ang": 1.708, "bond_order": 0.51, "charge": -0.64, "hydrogen_bonds_accepted": 0, "angle_from_the_leaving_atom": 174}, {"atoms": "Si2–N3", "group": "NH(Si)", "length_ang": 1.74, "bond_order": 0.76, "charge": -1.2, "hydrogen_bonds_accepted": 0, "angle_from_the_leaving_atom": 90}, {"atoms": "Si2–N11", "group": "NH(Si)", "length_ang": 1.804, "bond_order": 0.64, "charge": -1.11, "hydrogen_bonds_accepted": 1, "angle_from_the_leaving_atom": 89}, {"atoms": "Si2–O13", "group": "OH", "length_ang": 1.674, "bond_order": 0.73, "charge": -0.87, "hydrogen_bonds_accepted": 1, "angle_from_the_leaving_atom": 83}], "other_changing_bonds": [{"atoms": "N11–H28", "length_ang": 1.382, "bond_order": 0.35}, {"atoms": "F12–H31", "length_ang": 1.286, "bond_order": 0.29}, {"atoms": "O15–H28", "length_ang": 1.151, "bond_order": 0.49}, {"atoms": "O15–H31", "length_ang": 1.095, "bond_order": 0.55}]}, {"point": "intermediate 4", "what": "an adduct", "molecules": "Si₄H₁₂N₆OF⁺ + F⁻ + 2 H₂O", "free_energy_at_25_C_kJ_per_mol": {"ωB97M-V": -29.4, "PBE0-D3(BJ)": -31.9, "r²SCAN-D4": -36.6, "LC-ωPBE-D3(BJ)": -38.0, "ωB97M-V in C-PCM": -23.2}, "energy_without_thermal_terms_by_ωB97M-V_kJ_per_mol": -98.4, "note": "It's the same molecule as intermediate 6, but for its conformer and any protons away from the centre, with a like group named as the one that leaves. So no saddle need be crossed between them.", "centre": "Si2", "centre's_charge": 1.83, "centre's_neighbours": [{"atoms": "Si2–N10", "group": "NH₂(Si), which leaves", "length_ang": 1.858, "bond_order": 0.56, "charge": -0.99, "hydrogen_bonds_accepted": 0}, {"atoms": "Si2–F1", "group": "F", "length_ang": 1.704, "bond_order": 0.52, "charge": -0.64, "hydrogen_bonds_accepted": 0, "angle_from_the_leaving_atom": 90}, {"atoms": "Si2–N3", "group": "NH(Si)", "length_ang": 1.734, "bond_order": 0.77, "charge": -1.2, "hydrogen_bonds_accepted": 0, "angle_from_the_leaving_atom": 114}, {"atoms": "Si2–N11", "group": "NH₂(Si)", "length_ang": 2.017, "bond_order": 0.41, "charge": -0.97, "hydrogen_bonds_accepted": 0, "angle_from_the_leaving_atom": 90}, {"atoms": "Si2–O15", "group": "OH", "length_ang": 1.661, "bond_order": 0.76, "charge": -0.89, "hydrogen_bonds_accepted": 0, "angle_from_the_leaving_atom": 119}]}, {"point": "saddle 5", "what": "Between the two ends of its descents, Si2–F12 forms.", "unstable_mode_per_cm": "95i", "that_mode_mostly_changes": ["Si2–F12"], "free_energy_at_25_C_kJ_per_mol": {"ωB97M-V": -1.1, "PBE0-D3(BJ)": 3.2, "r²SCAN-D4": -7.4, "LC-ωPBE-D3(BJ)": -5.2, "ωB97M-V in C-PCM": 6.2}, "energy_without_thermal_terms_by_ωB97M-V_kJ_per_mol": -67.6, "centre": "Si2", "centre's_charge": 1.81, "centre's_neighbours": [{"atoms": "Si2–N10", "group": "NH₂(Si), which leaves", "length_ang": 1.924, "bond_order": 0.51, "charge": -0.95, "hydrogen_bonds_accepted": 0}, {"atoms": "Si2–F1", "group": "F", "length_ang": 1.687, "bond_order": 0.54, "charge": -0.62, "hydrogen_bonds_accepted": 0, "angle_from_the_leaving_atom": 85}, {"atoms": "Si2–N3", "group": "NH(Si)", "length_ang": 1.736, "bond_order": 0.74, "charge": -1.21, "hydrogen_bonds_accepted": 0, "angle_from_the_leaving_atom": 102}, {"atoms": "Si2–N11", "group": "NH₂(Si)", "length_ang": 2.039, "bond_order": 0.41, "charge": -0.96, "hydrogen_bonds_accepted": 0, "angle_from_the_leaving_atom": 87}, {"atoms": "Si2–F12", "group": "F", "length_ang": 2.631, "bond_order": 0.1, "charge": -0.7, "hydrogen_bonds_accepted": 2, "angle_from_the_leaving_atom": 69}, {"atoms": "Si2–O13", "group": "OH", "length_ang": 1.67, "bond_order": 0.74, "charge": -0.92, "hydrogen_bonds_accepted": 0, "angle_from_the_leaving_atom": 150}]}, {"point": "intermediate 5", "what": "an adduct", "molecules": "Si₄H₁₂N₆OF₂ + 2 H₂O", "free_energy_at_25_C_kJ_per_mol": {"ωB97M-V": -66.7, "PBE0-D3(BJ)": -61.6, "r²SCAN-D4": -70.6, "LC-ωPBE-D3(BJ)": -70.2, "ωB97M-V in C-PCM": -60.8}, "energy_without_thermal_terms_by_ωB97M-V_kJ_per_mol": -138.1, "centre": "Si2", "centre's_charge": 1.83, "centre's_neighbours": [{"atoms": "Si2–N10", "group": "NH₂(Si), which leaves", "length_ang": 2.114, "bond_order": 0.35, "charge": -0.96, "hydrogen_bonds_accepted": 0}, {"atoms": "Si2–F1", "group": "F", "length_ang": 1.699, "bond_order": 0.51, "charge": -0.64, "hydrogen_bonds_accepted": 0, "angle_from_the_leaving_atom": 171}, {"atoms": "Si2–N3", "group": "NH(Si)", "length_ang": 1.788, "bond_order": 0.66, "charge": -1.2, "hydrogen_bonds_accepted": 0, "angle_from_the_leaving_atom": 91}, {"atoms": "Si2–N11", "group": "NH₂(Si)", "length_ang": 2.043, "bond_order": 0.41, "charge": -0.95, "hydrogen_bonds_accepted": 0, "angle_from_the_leaving_atom": 89}, {"atoms": "Si2–F12", "group": "F", "length_ang": 1.718, "bond_order": 0.5, "charge": -0.64, "hydrogen_bonds_accepted": 0, "angle_from_the_leaving_atom": 82}, {"atoms": "Si2–O15", "group": "OH", "length_ang": 1.734, "bond_order": 0.61, "charge": -0.89, "hydrogen_bonds_accepted": 1, "angle_from_the_leaving_atom": 89}]}, {"point": "saddle 6", "what": "Between the two ends of its descents, Si2–N10 breaks.", "unstable_mode_per_cm": "97i", "that_mode_mostly_changes": ["Si2–N10"], "free_energy_at_25_C_kJ_per_mol": {"ωB97M-V": -64.0, "PBE0-D3(BJ)": -56.6, "r²SCAN-D4": -68.6, "LC-ωPBE-D3(BJ)": -62.0, "ωB97M-V in C-PCM": -58.7}, "energy_without_thermal_terms_by_ωB97M-V_kJ_per_mol": -131.6, "centre": "Si2", "centre's_charge": 1.87, "centre's_neighbours": [{"atoms": "Si2–N10", "group": "NH₂(Si), which leaves", "length_ang": 2.682, "bond_order": 0.12, "charge": -1.0, "hydrogen_bonds_accepted": 0}, {"atoms": "Si2–F1", "group": "F", "length_ang": 1.661, "bond_order": 0.55, "charge": -0.62, "hydrogen_bonds_accepted": 0, "angle_from_the_leaving_atom": 171}, {"atoms": "Si2–N3", "group": "NH(Si)", "length_ang": 1.755, "bond_order": 0.73, "charge": -1.19, "hydrogen_bonds_accepted": 0, "angle_from_the_leaving_atom": 84}, {"atoms": "Si2–N11", "group": "NH₂(Si)", "length_ang": 2.027, "bond_order": 0.43, "charge": -0.95, "hydrogen_bonds_accepted": 0, "angle_from_the_leaving_atom": 88}, {"atoms": "Si2–F12", "group": "F", "length_ang": 1.683, "bond_order": 0.54, "charge": -0.62, "hydrogen_bonds_accepted": 0, "angle_from_the_leaving_atom": 75}, {"atoms": "Si2–O15", "group": "OH", "length_ang": 1.719, "bond_order": 0.64, "charge": -0.88, "hydrogen_bonds_accepted": 1, "angle_from_the_leaving_atom": 84}]}, "the products' complex"], "barrier_at_25_C_kJ_per_mol": {"ωB97M-V": 44.5, "PBE0-D3(BJ)": 44.5, "r²SCAN-D4": 41.9, "LC-ωPBE-D3(BJ)": 42.5, "ωB97M-V in C-PCM": 53.6}}, "other_minima": [{"point": "intermediate 6", "what": "an adduct", "molecules": "Si₄H₁₂N₆OF⁺ + F⁻ + 2 H₂O", "free_energy_at_25_C_kJ_per_mol": {"ωB97M-V": -30.0, "PBE0-D3(BJ)": -32.4, "r²SCAN-D4": -37.1, "LC-ωPBE-D3(BJ)": -38.5, "ωB97M-V in C-PCM": -24.1}, "energy_without_thermal_terms_by_ωB97M-V_kJ_per_mol": -98.3, "note": "It's the same molecule as intermediate 4, but for its conformer and any protons away from the centre, with a like group named as the one that leaves. So no saddle need be crossed between them.", "centre": "Si2", "centre's_charge": 1.83, "centre's_neighbours": [{"atoms": "Si2–N10", "group": "NH(Si), which leaves", "length_ang": 1.734, "bond_order": 0.77, "charge": -1.2, "hydrogen_bonds_accepted": 0}, {"atoms": "Si2–F1", "group": "F", "length_ang": 1.704, "bond_order": 0.51, "charge": -0.64, "hydrogen_bonds_accepted": 0, "angle_from_the_leaving_atom": 94}, {"atoms": "Si2–N3", "group": "NH₂(Si)", "length_ang": 2.014, "bond_order": 0.42, "charge": -0.97, "hydrogen_bonds_accepted": 0, "angle_from_the_leaving_atom": 91}, {"atoms": "Si2–N11", "group": "NH₂(Si)", "length_ang": 1.859, "bond_order": 0.56, "charge": -0.99, "hydrogen_bonds_accepted": 0, "angle_from_the_leaving_atom": 114}, {"atoms": "Si2–O13", "group": "OH", "length_ang": 1.661, "bond_order": 0.76, "charge": -0.89, "hydrogen_bonds_accepted": 0, "angle_from_the_leaving_atom": 127}]}, {"point": "intermediate 7", "what": "an adduct", "molecules": "Si₄H₁₀N₆F₂ + 3 H₂O", "free_energy_at_25_C_kJ_per_mol": {"ωB97M-V": 1.5, "PBE0-D3(BJ)": 2.4, "r²SCAN-D4": -1.8, "LC-ωPBE-D3(BJ)": -1.3, "ωB97M-V in C-PCM": 8.3}, "energy_without_thermal_terms_by_ωB97M-V_kJ_per_mol": -55.7, "centre": "Si2", "centre's_charge": 1.83, "centre's_neighbours": [{"atoms": "Si2–N10", "group": "NH(Si), which leaves", "length_ang": 1.772, "bond_order": 0.69, "charge": -1.19, "hydrogen_bonds_accepted": 0}, {"atoms": "Si2–F1", "group": "F", "length_ang": 1.66, "bond_order": 0.59, "charge": -0.6, "hydrogen_bonds_accepted": 0, "angle_from_the_leaving_atom": 127}, {"atoms": "Si2–N3", "group": "NH(Si)", "length_ang": 1.772, "bond_order": 0.68, "charge": -1.18, "hydrogen_bonds_accepted": 0, "angle_from_the_leaving_atom": 112}, {"atoms": "Si2–N11", "group": "NH(Si)", "length_ang": 1.849, "bond_order": 0.59, "charge": -1.18, "hydrogen_bonds_accepted": 1, "angle_from_the_leaving_atom": 95}, {"atoms": "Si2–F12", "group": "F", "length_ang": 1.771, "bond_order": 0.45, "charge": -0.62, "hydrogen_bonds_accepted": 1, "angle_from_the_leaving_atom": 89}]}], "ways_into_side_wells": [{"from": "the reactants' complex", "to": "intermediate 7", "point": "saddle 7", "what": "Between the two ends of its descents, Si2–F12 forms.", "unstable_mode_per_cm": "132i", "that_mode_mostly_changes": ["Si2–F12"], "free_energy_at_25_C_kJ_per_mol": {"ωB97M-V": 35.1, "PBE0-D3(BJ)": 38.7, "r²SCAN-D4": 31.8, "LC-ωPBE-D3(BJ)": 34.3, "ωB97M-V in C-PCM": 44.4}, "energy_without_thermal_terms_by_ωB97M-V_kJ_per_mol": -31.6, "centre": "Si2", "centre's_charge": 1.83, "centre's_neighbours": [{"atoms": "Si2–N10", "group": "NH(Si), which leaves", "length_ang": 1.742, "bond_order": 0.72, "charge": -1.18, "hydrogen_bonds_accepted": 0}, {"atoms": "Si2–F1", "group": "F", "length_ang": 1.609, "bond_order": 0.65, "charge": -0.57, "hydrogen_bonds_accepted": 0, "angle_from_the_leaving_atom": 116}, {"atoms": "Si2–N3", "group": "NH(Si)", "length_ang": 1.737, "bond_order": 0.73, "charge": -1.19, "hydrogen_bonds_accepted": 0, "angle_from_the_leaving_atom": 114}, {"atoms": "Si2–N11", "group": "NH(Si)", "length_ang": 1.755, "bond_order": 0.71, "charge": -1.2, "hydrogen_bonds_accepted": 0, "angle_from_the_leaving_atom": 102}, {"atoms": "Si2–F12", "group": "F", "length_ang": 2.37, "bond_order": 0.17, "charge": -0.69, "hydrogen_bonds_accepted": 2, "angle_from_the_leaving_atom": 81}]}], "net_reaction": {"about": "That bond's reaction with the neutral reagent, between separate molecules in the continuum with no explicit water, each at 1 mol/L but for water, which is pure. Against eight measured equilibria, ωB97M-V's net reactions are 28 kJ/mol (109%) too favourable for the four in which HF replaces a borate's OH, and 6 (47%) off on average for the rest. Against the NBS tables (Wagman et al., J. Phys. Chem. Ref. Data 11, Suppl. 2, 1982), ωB97M-V in SMD hydrates a lone HF 14 kJ/mol (43%) too weakly, and a water 4 kJ/mol (16%) too strongly, which by itself makes the side with HF too high.", "smiles": "F + F[Si]12N[SiH]3N[SiH](N[SiH](N3)N1)N2 >> N[SiH]1N[SiH]2N[SiH](N1)N[Si](F)(F)N2", "free_energy_at_25_C_kJ_per_mol": {"ωB97M-V": -132.8, "PBE0-D3(BJ)": -130.0, "r²SCAN-D4": -142.4, "LC-ωPBE-D3(BJ)": -128.1, "CCSD(T)": -135.7, "ωB97M-V in C-PCM": -134.0}, "energy_without_thermal_terms_by_ωB97M-V_kJ_per_mol": -160.9}, "other_saddles_or_held_points": {"about": "These are the structures' own B3LYP-D4 energies, with no thermal terms, above the reactants' complex. None is on the paths above.", "list": [{"between": ["intermediate 6", "an adduct"], "is_a_saddle": true, "energy_kJ_per_mol": -12.5, "changing_bonds_ang": ["Si–F 2.63"]}, {"between": ["the reactants' complex", "a side reaction's product"], "is_a_saddle": true, "energy_kJ_per_mol": 19.4, "changing_bonds_ang": ["Si–F 2.38"]}, {"between": ["the reactants' complex", "the products' complex"], "is_a_saddle": true, "energy_kJ_per_mol": 19.4, "changing_bonds_ang": ["Si–F 2.39"]}, {"between": ["the reactants' complex", "intermediate 2"], "is_a_saddle": true, "energy_kJ_per_mol": 19.7, "changing_bonds_ang": ["Si–F 3.09"]}]}, "starts_in_the_search": 9130, "series": ["SiR with three bridges to the cage Si₄(NH)₆, in which what changes is the group R on the centre", "SiF–NH at a corner of the cage Si₄(NH)₆, whose other corners bear H with each etchant"], "structures_ang": {"the separate cluster": ["F -3.182 -0.914 0.472", "Si -1.645 -0.491 0.247", "N -1.449 1.211 0.435", "Si 0.210 1.754 0.181", "N 0.699 1.218 -1.409", "Si 0.542 -0.492 -1.682", "N 1.494 -1.268 -0.445", "Si 1.072 -0.870 1.192", "N 1.202 0.872 1.303", "N -0.619 -1.300 1.371", "N -1.114 -0.940 -1.330", "H -2.144 1.780 -0.058", "H 0.301 3.217 0.324", "H 0.364 1.815 -2.169", "H 0.946 -0.889 -3.042", "H 2.503 -1.236 -0.612", "H 1.910 -1.532 2.207", "H 1.172 1.246 2.256", "H -0.931 -1.275 2.346", "H -1.331 -1.907 -1.588"], "the reactants' complex": ["F 0.714 1.580 2.439", "Si -0.304 0.890 1.408", "N -1.937 1.139 1.891", "Si -3.104 0.337 0.860", "N -2.801 0.949 -0.744", "Si -1.189 0.730 -1.351", "N -0.808 -0.983 -1.272", "Si -1.058 -1.708 0.307", "N -2.675 -1.353 0.848", "N 0.027 -0.830 1.383", "N -0.112 1.460 -0.190", "F 3.912 0.672 0.920", "O 2.002 -1.089 -2.005", "O 2.661 -1.333 0.613", "O 2.698 1.557 -1.381", "H -2.105 1.020 2.894", "H -4.489 0.564 1.306", "H -3.194 1.876 -0.926", "H -1.008 1.271 -2.707", "H -1.243 -1.537 -2.017", "H -0.793 -3.155 0.288", "H -3.399 -1.989 0.504", "H 0.008 -1.247 2.321", "H 0.861 1.535 -0.516", "H 3.362 -0.225 0.815", "H 1.035 -1.084 -1.803", "H 2.262 -0.141 -1.968", "H 1.735 -1.162 0.951", "H 2.526 -1.372 -0.374", "H 3.255 1.398 -0.590", "H 3.162 2.230 -1.901"], "saddle 1": ["F -0.957 -1.409 2.062", "Si 0.078 -0.728 1.047", "N -0.600 0.601 -0.021", "Si 0.720 1.568 -0.928", "N 1.652 0.370 -1.722", "Si 2.418 -0.845 -0.709", "N 3.300 0.046 0.486", "Si 2.370 1.148 1.455", "N 1.639 2.270 0.332", "N 1.060 0.220 2.109", "N 1.148 -1.701 0.138", "F -1.525 -1.811 -0.374", "O -2.818 1.525 1.527", "O -3.763 -0.890 0.590", "O -0.799 -1.837 -2.892", "H -1.243 1.207 0.536", "H 0.011 2.505 -1.806", "H 1.271 0.042 -2.613", "H 3.235 -1.759 -1.522", "H 4.183 0.426 0.132", "H 3.162 1.833 2.488", "H 1.245 3.123 0.738", "H 1.266 -0.252 2.993", "H 0.671 -2.382 -0.458", "H -1.212 0.119 -0.696", "H -3.355 2.258 1.190", "H -3.265 0.705 1.198", "H -2.944 -1.289 0.184", "H -4.403 -0.827 -0.134", "H -1.436 -2.378 -3.380", "H -1.111 -1.859 -1.949"], "intermediate 1": ["F 2.889 -0.069 -0.191", "Si 1.392 0.503 0.122", "N 0.433 1.255 -1.131", "Si -1.300 1.020 -1.128", "N -1.622 -0.602 -1.652", "Si -0.933 -1.833 -0.671", "N -1.469 -1.636 0.949", "Si -1.138 -0.084 1.649", "N -1.808 1.098 0.545", "N 0.593 0.155 1.638", "N 0.818 -1.373 -0.591", "F 2.066 1.963 0.664", "O 1.329 0.213 -3.682", "O -0.396 3.556 1.423", "O 1.736 -2.289 2.685", "H 0.676 2.246 -1.220", "H -1.967 2.029 -1.964", "H -1.629 -0.776 -2.659", "H -1.095 -3.194 -1.202", "H -1.381 -2.452 1.559", "H -1.677 0.052 3.010", "H -2.823 1.205 0.646", "H 0.881 0.829 2.353", "H 1.252 -1.433 -1.520", "H 1.342 -2.034 -0.006", "H 0.726 -0.526 -3.854", "H 1.019 0.582 -2.821", "H -0.953 2.790 1.159", "H 0.511 3.252 1.253", "H 1.193 -2.991 2.296", "H 1.336 -1.455 2.341"], "intermediate 2": ["F -2.210 1.694 1.439", "Si -1.245 0.889 0.389", "N -1.719 -0.600 -0.360", "Si -0.562 -1.872 -0.581", "N 0.937 -1.117 -1.107", "Si 1.633 0.097 -0.051", "N 1.884 -0.718 1.460", "Si 0.487 -1.483 2.106", "N -0.167 -2.580 0.957", "N -0.734 -0.151 2.139", "N 0.432 1.344 0.180", "F -1.823 1.892 -0.856", "O 0.527 -0.043 -3.714", "O 1.263 2.730 2.583", "O -1.986 1.140 -3.565", "H -2.300 -0.447 -1.187", "H -1.049 -2.868 -1.548", "H 1.637 -1.825 -1.357", "H 2.872 0.672 -0.597", "H 2.519 -0.285 2.133", "H 0.685 -2.057 3.446", "H -0.808 -3.287 1.323", "H -0.458 0.587 2.797", "H 0.516 2.088 -0.518", "H 1.212 0.629 -3.850", "H 0.685 -0.385 -2.797", "H 0.990 2.260 1.760", "H 1.522 2.020 3.189", "H -1.097 0.724 -3.652", "H -2.003 1.448 -2.641", "H -1.639 -0.494 2.482"], "saddle 2": ["F -0.825 -0.738 -2.612", "Si 0.128 0.061 -1.580", "N -0.504 1.458 -0.785", "Si -0.273 1.713 0.935", "N 1.324 1.098 1.303", "Si 1.605 -0.600 0.989", "N 0.402 -1.448 1.893", "Si -1.236 -0.973 1.617", "N -1.370 0.735 1.844", "N -1.446 -1.177 -0.118", "N 1.348 -0.819 -0.733", "F 1.032 0.770 -2.761", "O 3.153 2.535 -0.409", "O 0.857 -3.690 -0.988", "O -3.406 1.391 -1.098", "H -0.289 2.303 -1.325", "H -0.415 3.146 1.237", "H 1.617 1.360 2.251", "H 2.971 -1.024 1.334", "H 0.564 -2.438 2.087", "H -2.187 -1.727 2.455", "H -2.310 1.102 2.004", "H -1.311 -2.130 -0.465", "H 2.230 -0.797 -1.254", "H -2.426 1.444 -1.029", "H 2.883 2.296 -1.309", "H -2.338 -0.840 -0.488", "H 0.999 -2.720 -0.903", "H 0.289 -3.914 -0.236", "H 2.526 2.043 0.173", "H -3.594 1.582 -2.029"], "the products' complex": ["F -1.994 -2.740 -1.834", "Si -1.110 -1.364 -1.638", "N -1.390 -1.686 0.323", "Si -1.325 -0.339 1.537", "N -2.534 0.743 1.011", "Si -2.191 1.447 -0.539", "N -0.771 2.401 -0.292", "Si 0.627 1.916 0.587", "N 0.179 0.448 1.390", "N 2.068 1.565 -0.315", "N -1.939 0.147 -1.659", "F -0.819 -1.324 -3.317", "O 3.747 -0.099 1.231", "O 2.132 -2.371 0.862", "O 0.519 -1.552 -1.298", "H -0.733 -2.438 0.566", "H -1.572 -0.953 2.854", "H -3.501 0.464 1.183", "H -3.281 2.307 -1.036", "H 2.628 2.371 -0.600", "H 1.051 2.996 1.509", "H 0.983 -0.118 1.670", "H 2.715 -1.598 1.033", "H -1.990 0.484 -2.624", "H 1.561 -2.085 0.119", "H -2.315 -2.126 0.401", "H 3.737 0.234 2.141", "H 1.963 0.939 -1.117", "H -0.718 3.294 -0.782", "H 3.188 0.546 0.718", "H 1.086 -1.514 -2.082"], "saddle 3": ["F -0.237 0.301 2.999", "Si -0.480 0.115 1.432", "N 0.335 1.180 0.395", "Si -0.136 1.111 -1.275", "N -0.204 -0.583 -1.727", "Si -1.242 -1.631 -0.787", "N -2.826 -0.915 -0.866", "Si -2.934 0.739 -0.452", "N -1.799 1.649 -1.343", "N -2.226 0.759 1.291", "N -0.711 -1.481 0.871", "F 2.978 1.480 1.244", "O 2.394 -1.667 -0.903", "O 3.863 0.784 -1.128", "O 1.986 -0.791 1.745", "H 1.330 1.385 0.616", "H 0.747 1.903 -2.139", "H -0.318 -0.714 -2.738", "H -1.220 -3.026 -1.245", "H 3.431 -0.093 -1.190", "H -4.288 1.295 -0.368", "H -1.949 2.662 -1.345", "H 2.299 -1.497 0.060", "H 0.061 -2.106 1.117", "H -3.614 -1.502 -0.577", "H -2.839 0.216 1.917", "H 1.554 -1.323 -1.280", "H -2.249 1.722 1.658", "H 3.570 1.107 -0.234", "H 2.485 0.081 1.651", "H 2.238 -1.162 2.603"], "intermediate 3": ["F 2.351 -0.306 1.358", "Si 0.699 0.114 1.133", "N 1.042 1.114 -0.268", "Si 0.304 0.749 -1.804", "N 0.355 -0.995 -1.970", "Si -0.500 -1.942 -0.783", "N -2.121 -1.338 -0.723", "Si -2.264 0.357 -0.484", "N -1.376 1.175 -1.704", "N -1.293 0.654 1.019", "N 0.244 -1.573 0.775", "F -1.249 -2.496 2.614", "O 0.152 3.773 0.428", "O 3.185 -1.540 -1.220", "O 0.575 0.723 2.673", "H 2.053 1.245 -0.363", "H 0.997 1.431 -2.906", "H 0.183 -1.314 -2.929", "H -0.437 -3.385 -1.054", "H 3.144 -1.168 -0.322", "H -3.645 0.829 -0.313", "H -1.614 2.157 -1.858", "H 0.489 3.932 1.322", "H 1.076 -2.158 0.907", "H -2.834 -1.929 -0.291", "H -1.732 0.205 1.832", "H 0.490 2.877 0.193", "H -1.283 1.656 1.246", "H 2.278 -1.401 -1.570", "H 1.396 0.674 3.184", "H -0.666 -2.118 1.880"], "saddle 4": ["F 2.838 0.460 -0.982", "Si 1.436 -0.174 -0.239", "N 1.981 0.159 1.380", "Si 1.050 1.177 2.430", "N 0.420 2.527 1.505", "Si -0.556 2.145 0.130", "N -1.854 1.153 0.698", "Si -1.375 -0.224 1.614", "N -0.349 0.258 2.901", "N -0.235 -1.090 0.530", "N 0.381 1.087 -0.982", "F -2.130 -1.817 -1.529", "O 1.649 -1.644 -1.010", "O -0.169 -3.605 -1.948", "O -1.296 0.126 -2.618", "H 2.974 0.398 1.396", "H 1.850 1.645 3.573", "H 1.082 3.291 1.347", "H -0.992 3.329 -0.626", "H -2.652 1.048 0.069", "H -2.511 -1.070 2.008", "H -0.833 0.612 3.730", "H 0.984 1.669 -1.575", "H 0.144 -1.924 0.991", "H -0.974 -3.046 -1.850", "H 0.537 -3.010 -1.623", "H 2.443 -1.673 -1.565", "H -0.511 0.550 -1.890", "H -0.789 -1.444 -0.269", "H -0.839 -0.133 -3.435", "H -1.704 -0.780 -2.159"], "intermediate 4": ["F 1.563 2.957 -0.138", "Si 1.276 1.359 0.378", "N 2.554 0.684 -0.580", "Si 2.241 -0.529 -1.779", "N 1.815 -1.980 -0.927", "Si 0.425 -1.870 0.071", "N -0.921 -1.330 -0.853", "Si -0.666 0.090 -1.778", "N 0.793 -0.068 -2.661", "N -0.369 1.383 -0.485", "N 0.845 -0.466 1.119", "F -2.476 1.204 1.093", "O -1.343 -0.103 3.009", "O -3.685 -0.946 0.249", "O 1.348 1.798 1.978", "H 3.172 1.416 -0.937", "H 3.382 -0.694 -2.692", "H 1.887 -2.838 -1.480", "H 0.128 -3.066 0.871", "H -3.284 -0.109 0.612", "H -1.819 0.546 -2.564", "H 0.923 0.613 -3.414", "H -1.841 0.414 2.314", "H 1.678 -0.686 1.677", "H -1.865 -1.417 -0.444", "H -1.188 1.325 0.203", "H -1.827 -0.937 3.097", "H -0.454 2.315 -0.909", "H -3.919 -1.472 1.028", "H 1.538 2.737 2.121", "H 0.088 -0.330 1.822"], "saddle 5": ["F 1.869 -0.918 -1.737", "Si 0.860 0.148 -0.907", "N -0.264 0.638 -2.135", "Si -1.976 0.587 -2.006", "N -2.443 1.603 -0.665", "Si -1.816 1.180 0.874", "N -2.196 -0.468 1.216", "Si -1.795 -1.588 -0.017", "N -2.409 -1.036 -1.517", "N 0.023 -1.435 -0.203", "N -0.034 1.162 0.620", "F 2.228 -0.805 1.128", "O 2.040 1.326 -0.818", "O 4.399 0.128 0.122", "O 1.149 0.160 3.239", "H 0.118 1.347 -2.763", "H -2.650 0.991 -3.251", "H -3.424 1.892 -0.658", "H -2.191 2.086 1.969", "H -2.160 -0.794 2.184", "H -2.094 -2.990 0.302", "H -2.417 -1.736 -2.263", "H 0.316 2.111 0.452", "H 0.546 -1.597 0.675", "H 3.628 -0.324 0.570", "H 4.816 -0.555 -0.422", "H 2.955 0.990 -0.718", "H 0.417 0.871 1.505", "H 0.354 -2.181 -0.827", "H 0.516 -0.501 3.559", "H 1.638 -0.290 2.492"], "intermediate 5": ["F 1.639 1.804 2.044", "Si 1.139 1.083 0.588", "N 0.325 -0.321 1.340", "Si -1.231 -0.965 1.105", "N -2.419 0.290 1.366", "Si -2.220 1.693 0.402", "N -2.196 1.237 -1.255", "Si -1.163 -0.067 -1.699", "N -1.399 -1.375 -0.601", "N 0.497 0.481 -1.334", "N -0.533 2.248 0.746", "F 1.759 2.425 -0.286", "O 0.646 -3.371 -1.188", "O 2.986 -2.429 -0.008", "O 2.605 0.194 0.332", "H 1.016 -1.009 1.642", "H -1.496 -2.146 1.946", "H -2.671 0.466 2.341", "H -3.165 2.780 0.698", "H -0.309 3.080 0.189", "H -1.320 -0.435 -3.115", "H -2.246 -1.914 -0.810", "H 1.181 -0.256 -1.534", "H -0.464 2.562 1.721", "H -2.435 1.944 -1.952", "H 3.113 -2.808 0.874", "H 1.464 -3.035 -0.755", "H 0.758 1.263 -1.944", "H 2.851 -1.454 0.145", "H -0.040 -2.699 -0.978", "H 3.328 0.734 -0.016"], "saddle 6": ["F 1.628 1.896 2.243", "Si 1.171 1.143 0.834", "N 0.310 -0.290 1.367", "Si -1.260 -0.925 1.097", "N -2.432 0.338 1.336", "Si -2.172 1.724 0.360", "N -2.095 1.260 -1.284", "Si -1.178 -0.130 -1.769", "N -1.406 -1.383 -0.589", "N 0.489 0.306 -1.620", "N -0.515 2.269 0.861", "F 1.701 2.349 -0.213", "O 0.618 -3.408 -1.107", "O 3.006 -2.314 -0.175", "O 2.613 0.249 0.557", "H 0.988 -1.043 1.503", "H -1.527 -2.088 1.963", "H -2.693 0.531 2.306", "H -3.108 2.833 0.603", "H -0.253 3.126 0.362", "H -1.630 -0.577 -3.103", "H -2.240 -1.948 -0.775", "H 1.184 -0.435 -1.708", "H -0.565 2.552 1.848", "H -2.345 1.956 -1.988", "H 3.324 -2.775 0.615", "H 1.454 -3.017 -0.764", "H 0.803 1.119 -2.150", "H 2.858 -1.377 0.116", "H -0.065 -2.723 -0.926", "H 3.337 0.780 0.199"], "intermediate 6": ["F -0.079 0.511 3.240", "Si -0.455 -0.275 1.776", "N -0.765 -1.312 0.078", "Si -1.223 -0.528 -1.477", "N 0.034 0.611 -1.765", "Si 0.288 1.768 -0.527", "N -1.217 2.459 -0.086", "Si -2.534 1.368 0.315", "N -2.666 0.290 -1.039", "N -2.046 0.406 1.673", "N 0.842 0.735 0.908", "F 2.898 -0.617 -0.037", "O -0.037 -1.758 2.397", "O 2.832 -0.103 -2.590", "O 1.652 -2.831 -0.477", "H 0.088 -1.893 -0.075", "H -1.363 -1.514 -2.557", "H 0.894 0.293 -2.238", "H 1.363 2.735 -0.781", "H -1.158 3.315 0.471", "H -3.768 2.116 0.596", "H -3.215 0.652 -1.823", "H -2.316 0.841 2.558", "H 1.254 1.345 1.626", "H -1.488 -1.987 0.354", "H 0.234 -1.732 3.327", "H 1.661 0.138 0.561", "H 3.309 0.723 -2.753", "H 2.932 -0.276 -1.614", "H 1.840 -3.456 0.238", "H 2.208 -2.025 -0.277"], "intermediate 7": ["F 0.666 2.488 -1.904", "Si 0.370 1.104 -1.037", "N -1.163 0.238 -1.237", "Si -1.884 -0.496 0.120", "N -2.250 0.631 1.356", "Si -0.891 1.623 1.823", "N 0.298 0.550 2.518", "Si 0.972 -0.558 1.399", "N -0.529 -1.532 0.900", "N 1.513 0.194 -0.035", "N -0.211 2.183 0.346", "F 1.028 0.291 -2.466", "O 2.126 3.563 1.091", "O 0.710 -2.252 -3.256", "O 0.356 -3.533 -0.875", "H -1.213 -0.342 -2.076", "H -2.968 -1.437 -0.198", "H -2.866 0.293 2.099", "H -1.278 2.679 2.775", "H 0.949 0.957 3.193", "H 1.944 -1.504 1.965", "H -0.911 -2.018 1.724", "H 2.139 -0.395 -0.589", "H -0.791 2.920 -0.066", "H 0.809 -1.309 -2.991", "H 1.292 3.086 0.819", "H 1.927 4.500 0.950", "H 0.451 -3.113 -1.767", "H -0.076 -2.272 -3.822", "H -0.234 -2.292 0.235", "H -0.285 -4.249 -0.995"], "saddle 7": ["F 0.179 2.449 -1.991", "Si 0.473 1.040 -1.272", "N 1.904 0.863 -0.303", "Si 2.344 -0.732 0.131", "N 2.565 -1.654 -1.288", "Si 1.236 -1.649 -2.420", "N -0.167 -2.315 -1.605", "Si -0.694 -1.435 -0.236", "N 0.784 -1.404 0.924", "N -0.917 0.221 -0.619", "N 0.871 0.020 -2.644", "F 0.011 2.474 0.558", "O -0.036 0.762 2.608", "O -2.479 2.983 0.951", "O -2.856 0.733 2.484", "H 1.913 1.522 0.477", "H 3.408 -0.842 1.136", "H 3.093 -2.524 -1.200", "H 1.549 -2.406 -3.642", "H -0.252 -3.333 -1.550", "H -1.792 -2.046 0.521", "H 0.951 -2.334 1.331", "H -1.424 0.732 0.105", "H 0.199 0.156 -3.405", "H -1.507 2.847 0.748", "H 0.530 -0.761 1.714", "H 0.043 1.443 1.891", "H -2.821 1.523 1.887", "H -2.920 3.011 0.089", "H -1.009 0.647 2.690", "H -3.181 0.010 1.926"]}, "run_times": ["search by a learned potential (OrbMol-v2) plus a model of solvation (31 atoms): 822 s on 32 vCPUs (AMD EPYC).", "convergence of saddles, with the descents to their ends, by B3LYP-D4 in C-PCM water, in PySCF, 9 runs (31 atoms): 336 to 2,000 s each on 16 vCPUs (AMD EPYC, Intel Xeon).", "relaxation of the lowest candidates by B3LYP-D4 in C-PCM water, in PySCF, 9 runs (31 atoms): 472 to 828 s each on 16 vCPUs (AMD EPYC, Intel Xeon).", "vibrations by B3LYP-D4 in C-PCM water, in PySCF, 16 runs (31 atoms): 955 to 1,536 s each on 32 vCPUs (AMD EPYC, Intel Xeon).", "def2-TZVPD single points in PySCF, in four functionals in SMD water, and in ωB97M-V also in C-PCM and a vacuum, 18 runs (31 atoms): 775 to 1,299 s each on 8 vCPUs (AMD EPYC, Intel Xeon).", "search by a learned potential (OrbMol-v2) plus a model of solvation, 4 runs (11 to 22 atoms): 125 to 327 s each on 16 vCPUs (AMD EPYC).", "relaxation of the lowest candidates by B3LYP-D4 in C-PCM water, in PySCF, 2 runs (20 to 22 atoms): 227 to 405 s each on 8 vCPUs (AMD EPYC).", "vibrations by B3LYP-D4 in C-PCM water, in PySCF, 2 runs (20 to 22 atoms): 473 to 690 s each on 16 vCPUs (AMD EPYC).", "relaxation of the lowest candidates by B3LYP-D4 in C-PCM water, in PySCF, 6 runs (2 to 11 atoms): 12 to 117 s each on 4 vCPUs (AMD EPYC, Intel Xeon).", "vibrations by B3LYP-D4 in C-PCM water, in PySCF, 3 runs (2 to 11 atoms): 7 to 113 s each on 4 vCPUs (AMD EPYC, Intel Xeon).", "def2-TZVPD single points in PySCF, in four functionals in SMD water, and in ωB97M-V also in C-PCM and a vacuum, 5 runs (2 to 22 atoms): 11 to 849 s each on 4 vCPUs (AMD EPYC, Intel Xeon).", "search by a learned potential (OrbMol-v2) plus a model of solvation (2 atoms): 11 s on 4 vCPUs (AMD EPYC)."]}